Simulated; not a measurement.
{"material": "amorphous Sn₀.₉Zr₀.₁O₂ on monolayer MoSe₂", "family": "amorphous insulators on monolayer channels", "design": {"channel": "MoSe2", "host": "Sn", "guest": "Zr", "share": 0.1, "nitrogen": 0}, "what": "one cell of amorphous Sn₀.₉Zr₀.₁O₂", "formula": "Sn33Zr4O74", "method": "Quenched from the melt with the learned potential PET-MAD, which also gave the vibrations, and relaxed with its cell in r²SCAN (our DFT code). The gap with vibrations is from one snapshot, so its difference from the gap at rest is noisy. A gap is at Γ. It passes over one filled level for every 20 anions, and up to as many empty ones that are spread over fewer than ten atoms. The optical permittivity is from r²SCAN in VASP.", "check_against_measurements": {"summary": "This method failed its check, against 20 barriers for holes by photoemission on MoS₂ and WS₂ of one or more layers. A change of insulator was 1.31 eV off (root mean square), where 0.5 was allowed and predicting no change gives 1.28. The values were 1.0 eV off, and the worst, one each of TiO₂ and ZnO, 2.5 eV. Three changes of channel on silica were 0.95 eV off, against 0.57. Six conduction edges by internal photoemission were from 0.4 eV too low to 1.4 eV too high. These figures are from before hydrogen was tethered to the anions in the melt. The channel's gap, which the barrier for electrons subtracts, is unchecked, as are the density, the permittivity and the bonds.", "properties": {}}, "caveats": ["By our own rule, a cell is partly crystallised if its cations' strongest Bragg peak is over half a perfect crystal's. Glassy ones have 0.15 to 0.4 of it, and some lie between.", "The hybrid's gaps of these glasses can miss those of real films by about 2 eV either way. Silica's is 9.9 eV against a measured 8.9 (Afanas'ev and Stesmans, 2000)."], "quench_ps": 14.7, "partly_crystallised": false, "density_g_cm3": 5.837, "optical_permittivity_zz": 3.97, "gap_ev": {"r2scan": 1.87, "hse06": 2.891, "dielectric_dependent_pbe0": 3.645, "dielectric_dependent_pbe0_with_vibrations": 3.507}, "cations": {"Sn": {"anions_around": 5.606, "median_bond_angstrom": 2.052}, "Zr": {"anions_around": 6.5, "median_bond_angstrom": 2.127}}, "largest_force_left_ev_angstrom": 0.041, "structure_from_learned_potential": {"lattice_angstrom": [[11.605, 0.0, 0.0], [0.0, 11.605, 0.0], [0.0, 0.0, 11.605]], "sites_fractional": [["Sn", 0.2537, 0.7785, 0.3496], ["O", 0.2155, 0.6613, 0.6893], ["Zr", 0.025, 0.3522, 0.788], ["O", 0.7889, 0.2473, 0.4159], ["O", 0.8813, 0.2275, 0.7389], ["Sn", 0.3869, 0.3844, 0.7042], ["Sn", 0.3403, 0.0504, 0.1018], ["O", 0.4878, 0.6721, 0.2052], ["O", 0.5953, 0.2395, 0.1802], ["O", 0.0631, 0.8205, 0.5436], ["O", 0.789, 0.3838, 0.12], ["Sn", 0.1224, 0.1434, 0.9332], ["Zr", 0.9231, 0.2581, 0.0981], ["O", 0.857, 0.4586, 0.3212], ["O", 0.4602, 0.1214, 0.9927], ["O", 0.2119, 0.2539, 0.054], ["O", 0.4902, 0.6178, 0.4602], ["O", 0.1028, 0.8479, 0.3012], ["O", 0.1631, 0.4171, 0.8563], ["Sn", 0.4927, 0.5288, 0.1022], ["O", 0.927, 0.9652, 0.2796], ["O", 0.4582, 0.6162, 0.6788], ["Sn", 0.4051, 0.1213, 0.8258], ["Sn", 0.6104, 0.6278, 0.3221], ["O", 0.4079, 0.2183, 0.6491], ["O", 0.0118, 0.4257, 0.1125], ["O", 0.9901, 0.7106, 0.8171], ["O", 0.1295, 0.845, 0.0294], ["O", 0.5891, 0.4724, 0.2402], ["O", 0.566, 0.2847, 0.39], ["Sn", 0.7404, 0.7408, 0.0388], ["Sn", 0.1607, 0.4229, 0.471], ["O", 0.3344, 0.8171, 0.5165], ["O", 0.9047, 0.8312, 0.0649], ["O", 0.9967, 0.2634, 0.9358], ["Sn", 0.6019, 0.5734, 0.5901], ["Sn", 0.8752, 0.5326, 0.162], ["O", 0.7351, 0.9892, 0.7869], ["Sn", 0.0558, 0.6881, 0.6495], ["O", 0.7458, 0.7596, 0.8559], ["O", 0.1759, 0.4178, 0.2947], ["O", 0.4032, 0.6489, 0.9905], ["Sn", 0.6632, 0.895, 0.471], ["Sn", 0.8309, 0.6175, 0.7948], ["O", 0.8776, 0.6992, 0.3851], ["O", 0.5106, 0.7971, 0.8222], ["Sn", 0.335, 0.645, 0.5648], ["Sn", 0.5889, 0.2373, 0.0095], ["Sn", 0.9627, 0.8403, 0.4089], ["Zr", 0.715, 0.3359, 0.2777], ["O", 0.6327, 0.8603, 0.0787], ["Sn", 0.04, 0.9454, 0.1471], ["O", 0.3282, 0.2724, 0.8358], ["O", 0.6164, 0.8042, 0.3352], ["Sn", 0.1214, 0.1584, 0.5766], ["Sn", 0.5487, 0.2345, 0.5517], ["Sn", 0.8586, 0.2639, 0.5718], ["O", 0.0113, 0.6423, 0.1713], ["Sn", 0.1896, 0.2329, 0.2481], ["O", 0.9148, 0.4731, 0.8053], ["O", 0.7003, 0.5553, 0.451], ["O", 0.5399, 0.4021, 0.6155], ["O", 0.9999, 0.0733, 0.0364], ["O", 0.1163, 0.1694, 0.7572], ["O", 0.2388, 0.6257, 0.425], ["O", 0.6651, 0.5692, 0.7521], ["O", 0.1587, 0.6186, 0.9963], ["O", 0.8852, 0.6526, 0.6293], ["O", 0.2158, 0.0274, 0.5377], ["O", 0.8075, 0.1827, 0.2128], ["O", 0.1901, 0.2506, 0.4335], ["O", 0.7441, 0.647, 0.192], ["O", 0.6717, 0.7601, 0.5947], ["Sn", 0.2738, 0.7447, 0.0439], ["O", 0.3753, 0.8823, 0.3012], ["O", 0.3559, 0.1873, 0.23], ["Zr", 0.5111, 0.6316, 0.852], ["O", 0.3766, 0.8785, 0.0669], ["O", 0.2647, 0.0505, 0.9357], ["O", 0.6976, 0.1869, 0.6202], ["O", 0.0478, 0.5455, 0.5152], ["O", 0.8297, 0.9416, 0.4746], ["O", 0.296, 0.457, 0.5754], ["O", 0.9607, 0.1357, 0.5049], ["O", 0.0234, 0.2175, 0.2335], ["O", 0.186, 0.0472, 0.1833], ["O", 0.3928, 0.4861, 0.8401], ["O", 0.8604, 0.6137, 0.9906], ["O", 0.2473, 0.6803, 0.2017], ["Sn", 0.8358, 0.0894, 0.3578], ["Sn", 0.2965, 0.3866, 0.9615], ["O", 0.6175, 0.5988, 0.9934], ["O", 0.4541, 0.1012, 0.4638], ["O", 0.5684, 0.2066, 0.827], ["O", 0.6613, 0.0441, 0.3677], ["Sn", 0.3777, 0.978, 0.5651], ["O", 0.7524, 0.2055, 0.9638], ["Sn", 0.5074, 0.849, 0.1924], ["Sn", 0.011, 0.7135, 0.9923], ["Sn", 0.5142, 0.1403, 0.3034], ["Sn", 0.7345, 0.1559, 0.7957], ["O", 0.4864, 0.3771, 0.0128], ["O", 0.0627, 0.3265, 0.6022], ["O", 0.3821, 0.9859, 0.7344], ["O", 0.8278, 0.4269, 0.5807], ["Sn", 0.1497, 0.5324, 0.1629], ["O", 0.5596, 0.9508, 0.5977], ["O", 0.4985, 0.0219, 0.1844], ["Sn", 0.6426, 0.8581, 0.7397], ["Sn", 0.8763, 0.5522, 0.4737], ["O", 0.3112, 0.4728, 0.11]]}, "structure_after_r2scan": {"lattice_angstrom": [[11.544, -0.21, -0.043], [-0.21, 11.662, 0.03], [-0.043, 0.03, 11.555]], "sites_fractional": [["Sn", 0.2509, 0.7749, 0.3475], ["O", 0.2165, 0.6631, 0.6881], ["Zr", 0.0251, 0.3553, 0.7865], ["O", 0.7945, 0.2458, 0.4135], ["O", 0.881, 0.2291, 0.7389], ["Sn", 0.3834, 0.383, 0.7037], ["Sn", 0.3408, 0.0475, 0.103], ["O", 0.4897, 0.6717, 0.2048], ["O", 0.5946, 0.2401, 0.1815], ["O", 0.0625, 0.8225, 0.5459], ["O", 0.7841, 0.3817, 0.1179], ["Sn", 0.1207, 0.1446, 0.9318], ["Zr", 0.9199, 0.2581, 0.0954], ["O", 0.8554, 0.4601, 0.3203], ["O", 0.4613, 0.1219, 0.9941], ["O", 0.2122, 0.2541, 0.0548], ["O", 0.4905, 0.6208, 0.4596], ["O", 0.1016, 0.8441, 0.3006], ["O", 0.1683, 0.4154, 0.8552], ["Sn", 0.4922, 0.5289, 0.1051], ["O", 0.9314, 0.9679, 0.2805], ["O", 0.4599, 0.6222, 0.6789], ["Sn", 0.4017, 0.121, 0.8281], ["Sn", 0.6128, 0.6293, 0.3225], ["O", 0.4008, 0.2193, 0.6469], ["O", 0.0071, 0.4247, 0.1105], ["O", 0.9915, 0.7157, 0.8175], ["O", 0.1326, 0.8433, 0.0306], ["O", 0.5886, 0.4732, 0.2429], ["O", 0.5688, 0.2836, 0.3919], ["Sn", 0.7403, 0.7405, 0.0388], ["Sn", 0.159, 0.4259, 0.4677], ["O", 0.3292, 0.8171, 0.5159], ["O", 0.9067, 0.829, 0.0653], ["O", 0.9972, 0.2626, 0.9346], ["Sn", 0.6016, 0.577, 0.5912], ["Sn", 0.8717, 0.5319, 0.1593], ["O", 0.7335, 0.9936, 0.7898], ["Sn", 0.0565, 0.6898, 0.651], ["O", 0.7459, 0.7593, 0.8557], ["O", 0.1722, 0.4178, 0.2922], ["O", 0.4029, 0.6487, 0.9896], ["Sn", 0.6614, 0.8958, 0.4727], ["Sn", 0.831, 0.6174, 0.7965], ["O", 0.881, 0.6978, 0.3845], ["O", 0.5106, 0.7988, 0.8268], ["Sn", 0.3361, 0.6461, 0.5639], ["Sn", 0.5902, 0.2422, 0.0106], ["Sn", 0.9623, 0.8427, 0.41], ["Zr", 0.715, 0.3359, 0.2804], ["O", 0.6366, 0.8594, 0.0795], ["Sn", 0.0394, 0.9432, 0.1448], ["O", 0.3296, 0.2705, 0.838], ["O", 0.6209, 0.8048, 0.3343], ["Sn", 0.1228, 0.1601, 0.5757], ["Sn", 0.5459, 0.2384, 0.5546], ["Sn", 0.862, 0.2637, 0.5704], ["O", 0.0124, 0.6394, 0.1686], ["Sn", 0.1916, 0.2314, 0.2468], ["O", 0.9201, 0.4774, 0.8056], ["O", 0.7002, 0.5576, 0.4534], ["O", 0.536, 0.4052, 0.6145], ["O", 0.999, 0.069, 0.0331], ["O", 0.1161, 0.1716, 0.7554], ["O", 0.2398, 0.6207, 0.4227], ["O", 0.6652, 0.5664, 0.7537], ["O", 0.1567, 0.6173, 0.9924], ["O", 0.8852, 0.6501, 0.6299], ["O", 0.214, 0.0293, 0.5403], ["O", 0.8055, 0.1813, 0.2115], ["O", 0.1921, 0.2537, 0.433], ["O", 0.7461, 0.6476, 0.1922], ["O", 0.6739, 0.762, 0.5973], ["Sn", 0.2753, 0.7435, 0.0402], ["O", 0.3783, 0.877, 0.3008], ["O", 0.3572, 0.1842, 0.2319], ["Zr", 0.5119, 0.6332, 0.8535], ["O", 0.3784, 0.8792, 0.0647], ["O", 0.2611, 0.052, 0.9366], ["O", 0.6944, 0.1891, 0.6208], ["O", 0.0474, 0.5443, 0.516], ["O", 0.8303, 0.9403, 0.4735], ["O", 0.2927, 0.4583, 0.5777], ["O", 0.9604, 0.1336, 0.5059], ["O", 0.0242, 0.2149, 0.2304], ["O", 0.1863, 0.0444, 0.1843], ["O", 0.3975, 0.4842, 0.8392], ["O", 0.8581, 0.6131, 0.9885], ["O", 0.2474, 0.6789, 0.1989], ["Sn", 0.8388, 0.0893, 0.3558], ["Sn", 0.3005, 0.3846, 0.9623], ["O", 0.6174, 0.5991, 0.9958], ["O", 0.4545, 0.0999, 0.4668], ["O", 0.5677, 0.2104, 0.8262], ["O", 0.6619, 0.0433, 0.3692], ["Sn", 0.3742, 0.977, 0.5668], ["O", 0.7523, 0.208, 0.9644], ["Sn", 0.5099, 0.8491, 0.1918], ["Sn", 0.012, 0.7133, 0.9928], ["Sn", 0.5153, 0.1375, 0.3061], ["Sn", 0.7319, 0.1593, 0.796], ["O", 0.4861, 0.3768, 0.0165], ["O", 0.06, 0.3264, 0.5989], ["O", 0.3823, 0.9857, 0.7366], ["O", 0.8248, 0.4232, 0.5779], ["Sn", 0.1484, 0.5303, 0.1587], ["O", 0.5565, 0.9455, 0.5984], ["O", 0.5, 0.0211, 0.1856], ["Sn", 0.6428, 0.8591, 0.7411], ["Sn", 0.8762, 0.5519, 0.4745], ["O", 0.3113, 0.4723, 0.1105]]}, "run_times": ["r²SCAN and HSE06 on the channel in our DFT code, 2 runs (3 to 12 atoms): 10 to 58 s each on 16 vCPUs (AMD EPYC).", "melt, quench and vibrations of the glass with PET-MAD, 6 runs (111 atoms): 1,731 to 2,697 s each on 4 vCPUs (AMD EPYC).", "r²SCAN relaxation of the glass in our DFT code, 6 runs (111 atoms): 116 to 517 s each on 16 vCPUs (AMD EPYC, Intel Xeon).", "levels of the glass in our DFT code, once with HSE06 and twice with dielectric-dependent PBE0, 6 runs (111 atoms): 345 to 764 s each on 16 vCPUs (AMD EPYC, Intel Xeon).", "melt and quench of the film with PET-MAD, 16 runs (141 atoms): 1,997 to 3,163 s each on 4 vCPUs (AMD EPYC).", "relaxation of the sheet on the film with PET-MAD and D3, 16 runs (177 atoms): 268 to 805 s each on 4 vCPUs (AMD EPYC, Intel Xeon).", "r²SCAN+rVV10 relaxation of the stack in our DFT code, 16 runs (177 atoms): 80 to 367 s each on 16 vCPUs (AMD EPYC, Intel Xeon)."]}